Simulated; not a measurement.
{"formula": "Cu2FeF9", "space_group": "P-3m1", "property": "Bader charges", "method": {"name": "r²SCAN+U (U = 3 eV on Cu and 2.5 eV on Fe), with Bader's analysis of the density", "program": "our DFT code", "known_error": "In our tests on over 100 crystals, our DFT code's and VASP's mean charges of an element differed by 0.01 e in the median, and by about 0.3 e at most, in perchlorates, where our DFT code's match a calculation with all the electrons."}, "notes": ["A Bader charge is not an oxidation state: in a salt it's usually smaller, and in an alloy it also counts how the atoms share the space.", "Our own script averages the atoms' charges, and gives any maximum of the density on a bond between two like atoms of a non-metal or metalloid to those atoms.", "The remaining notes are on the crystal's structure and ground state.", "In our tests on five chlorides and bromides, the gap in r²SCAN with a U was up to 1.5 eV too narrow. We have tested no fluoride, whose gap may be several eV too narrow.", "r²SCAN+U can choose the wrong magnetic order, or give one to a crystal that really has none.", "Where Cu is beyond divalent, the gap and the moments can be false: r²SCAN with a U gave both to LaCuO₃, whose films are paramagnetic metals (Wang et al., arXiv:2504.07369, 2025)."], "values": {"mean_charges_e": {"Cu": 1.83, "Fe": 2.21, "F": -0.65}, "mean_basin_volumes_Å3": {"Cu": 6.9, "Fe": 6.9, "F": 14.3}}, "structure": {"cell": {"a": 5.326, "c": 6.52}, "sites": [["Cu", "2d", "1/3", "2/3", 0.3366], ["Fe", "1a", 0, 0, 0], ["F", "3f", 0.5, 0, 0.5], ["F", "6i", 0.1681, 0.8319, 0.1684]], "relaxed_in": "r²SCAN+U (U = 3 eV on Cu and 2.5 eV on Fe)", "starting_structure": "a calculated one, made by putting other elements into a structure from the Materials Project or the Crystallography Open Database and relaxing it with the learned potential PET-OMat"}, "ground_state": {"method": "r²SCAN+U", "program": "our DFT code", "energy_above_hull_meV_per_atom": 32, "magnetic_order": "antiferromagnetic"}, "notes_on_the_results": {"notes": ["The basins leave out 7% of the cell, where the density is under 0.001 electrons per bohr³."]}, "run_times": {"this_property": ["Our DFT code, r²SCAN+U single point with Bader charges (24 atoms, 144 k-points, spin-polarised): 20 s on 16 vCPUs (AMD EPYC)."]}}